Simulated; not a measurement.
{"formula": "Zr4AuInC2", "space_group": "P-6m2", "property": "Bader charges", "method": {"name": "r²SCAN, with Bader's analysis of the density", "program": "our DFT code", "known_error": "In our tests on over 100 crystals, our DFT code's and VASP's mean charges of an element differed by 0.01 e in the median, and by about 0.3 e at most, in perchlorates, where our DFT code's match a calculation with all the electrons."}, "notes": ["Sites are numbered by element in the order of the structure's list, and are given only where an element's atoms differ by 0.05 e or more.", "A Bader charge is not an oxidation state: in a salt it's usually smaller, and in an alloy it also counts how the atoms share the space.", "Our own script averages the atoms' charges, and gives any maximum of the density on a bond between two like atoms of a non-metal or metalloid to those atoms.", "Electrons between the atoms, as in an electride, count as an atom's unless the density has a maximum there.", "The values leave out spin–orbit coupling."], "caution": "The crystal's structure or ground state is in some doubt; see the notes after the results.", "structure": {"cell": {"a": 3.35, "c": 14.584}, "sites": [["Zr", "2g", 0, 0, 0.3274], ["Zr", "2h", "1/3", "2/3", 0.1541], ["Au", "1a", 0, 0, 0], ["In", "1d", "1/3", "2/3", 0.5], ["C", "2i", "2/3", "1/3", 0.2426]], "relaxed_in": "r²SCAN", "starting_structure": "a calculated one from the Open Quantum Materials Database"}, "values": {"mean_charges_e": {"Zr": 1.67, "Au": -1.31, "In": -0.96, "C": -2.21}, "charges_of_unlike_sites_e": {"Zr1": 1.6, "Zr2": 1.74}, "mean_basin_volumes_Å3": {"Zr": 14.0, "Au": 26.7, "In": 29.1, "C": 14.9}}, "ground_state": {"method": "r²SCAN", "program": "our DFT code", "energy_above_hull_meV_per_atom": 51, "magnetic_order": "ferromagnetic", "kind_of_order_is_decided_in_this_method": false}, "notes_on_the_results": {"notes": ["The remaining notes are on the crystal's structure and ground state.", "The magnetic order is undecided, since the lowest states are too close to rank with confidence. DFT often gives a metal weak moments that the real one lacks, so this one's may not be real."]}, "run_times": {"this_property": ["Our DFT code, r²SCAN single point with Bader charges (8 atoms, 900 k-points, spin-polarised): 2.0 min on 4 vCPUs (AMD EPYC)."]}}